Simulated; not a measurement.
{"formula": "C16H13Br2NO", "space_group": "P2_1/m", "property": "band gap", "method": {"name": "HSE06, without phonons or spin–orbit coupling, but for the values that name the coupling", "program": "dft", "known_error": ""}, "structure": {"cell": {"a": 8.54, "b": 6.772, "c": 12.288, "beta": 107.66}, "sites": [["C", "2e", 0.0155, 0.25, 0.3857], ["C", "2e", 0.1022, 0.25, 0.574], ["C", "2e", 0.1055, 0.25, 0.6878], ["C", "2e", 0.2027, 0.25, 0.4155], ["C", "2e", 0.247, 0.25, 0.5436], ["C", "2e", 0.2586, 0.25, 0.7709], ["C", "2e", 0.398, 0.25, 0.6259], ["C", "2e", 0.4029, 0.25, 0.7403], ["C", "2e", 0.6185, 0.25, 0.1477], ["C", "2e", 0.6719, 0.25, 0.0523], ["C", "2e", 0.7276, 0.25, 0.2589], ["C", "2e", 0.8396, 0.25, 0.0669], ["C", "2e", 0.8993, 0.25, 0.2721], ["C", "2e", 0.9522, 0.25, 0.1744], ["C", "4f", 0.2707, 0.0621, 0.3759], ["H", "2e", 0.0817, 0.25, 0.183], ["H", "2e", 0.2648, 0.25, 0.8605], ["H", "2e", 0.5108, 0.25, 0.6029], ["H", "2e", 0.5218, 0.25, 0.8048], ["H", "2e", 0.5832, 0.25, 0.9684], ["H", "2e", 0.7707, 0.25, 0.4181], ["H", "2e", 0.9929, 0.25, 0.7112], ["H", "4f", 0.2281, 0.0423, 0.2836], ["H", "4f", 0.2357, 0.5676, 0.4159], ["H", "4f", 0.4045, 0.0724, 0.4017], ["O", "2e", 0.6702, 0.25, 0.3477], ["N", "2e", 0.9646, 0.25, 0.4762], ["Br", "2e", 0.3891, 0.25, 0.1242], ["Br", "2e", 0.9132, 0.25, 0.9356]], "relaxed_in": "r²SCAN+rVV10", "starting_structure": "a measured one from the Crystallography Open Database"}, "values": {"band_gap_eV": 2.93, "gap_type": "direct", "valence_top_at": "Γ", "conduction_bottom_at": "Γ", "least_direct_gap_eV": 2.93, "band_gap_with_spin_orbit_eV": 2.93}, "ground_state": {"method": "r²SCAN+rVV10", "program": "dft", "energy_above_hull_meV_per_atom": 232, "band_gap_eV": 2.26, "magnetic_order": "none"}, "notes_on_the_results": {"notes": ["Spin–orbit coupling doesn't change the gap in r²SCAN on this structure, and so is taken not to change HSE06's."]}, "run_times": {"this_property": ["HSE06 single point with band energies (66 atoms, 18 k-points, bands at 6 k-points): 33 s on 32 vCPUs (AMD EPYC).", "r²SCAN single point, 2 runs (66 atoms): 6 s (18 k-points) and 18 s (72 k-points) on 16 vCPUs (AMD EPYC).", "r²SCAN single point with band energies, 2 runs (66 atoms, 18 k-points): 10 s (bands at 11 k-points) and 16 s (bands at 44 k-points) on 16 vCPUs (AMD EPYC).", "r²SCAN+SOC single point with band energies (66 atoms, 18 k-points, with a search for the band edges over many further k-points): 32 s on 16 vCPUs (AMD EPYC).", "Together these used 39 vCPU-minutes.", "Of these, the runs added for a study of the band edges with spin–orbit coupling (methods run: r²SCAN, r²SCAN+SOC) used 22 vCPU-minutes.", "A calculation may also rest on runs that weren't added for it."]}}